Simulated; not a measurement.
{"formula": "Zn2TeSe", "space_group": "P3m1", "property": "point defect", "of": {"defect": "Te on Zn's site", "site": ["Zn", "1b", "1/3", "2/3", 0.4679]}, "method": {"name": "HSE06 supercell at one k-point, with the atoms held where r²SCAN+rVV10 left them after a search in PBEsol, and corrected for its size", "program": "VASP 6.6.1, with our DFT code for the band gap and the permittivities, and pydefect 0.10.1 for the correction"}, "notes": ["Charges from +4 to −2 were calculated, in a supercell of 48 atoms whose images lie 10.7 Å apart. There, at one mean-value k-point, away from Γ, VASP relaxed 30 defect structures with PBEsol, and then, with r²SCAN+rVV10, the best at each charge that the defect held. A relaxation stops, often at its first step in the second functional, once it is predicted to gain under 4 meV more in the first or 8 meV in the second, and that gain is counted. One that runs out of steps may have up to 50 meV left. The size correction (after Kumagai and Oba) uses a static permittivity of 9.7 to 10.1 by axis. Of two sites it is on the one that is lowest at a charge of +4, by 0.20 eV in PBEsol. Its other charges were started only there, and on another site its levels may differ.", "Only the nearest neighbours are listed, so longer bonds may be left out.", "The remaining notes are on the crystal's structure and ground state.", "Without spin–orbit coupling, a narrow gap in r²SCAN+rVV10 of a compound of Sb, Te, Hg or Tl can be too wide as well as too narrow.", "With spin–orbit coupling a gap in r²SCAN+rVV10 is usually too narrow, so it needn't be nearer the real one than the gap without."], "caution": "Some of these results are doubtful; see the notes after them.", "structure": {"cell": {"a": 4.139, "c": 6.809}, "sites": [["Zn", "1a", 0, 0, 0], ["Zn", "1b", "1/3", "2/3", 0.4679], ["Te", "1a", 0, 0, 0.613], ["Se", "1b", "1/3", "2/3", 0.1092]], "relaxed_in": "r²SCAN+rVV10", "starting_structure": "a calculated one from the Alexandria database"}, "values": {"host_band_gap_eV": 1.5, "stable_charges": [2, 1, 0, -2], "further_charges_may_be_stable": true, "transition_levels": [{"charges": "+2/+1", "above_valence_band_eV": 0.22, "below_conduction_band_eV": 1.28}, {"charges": "+1/0", "above_valence_band_eV": 0.55, "below_conduction_band_eV": 0.95}, {"charges": "0/-2", "above_valence_band_eV": 1.18, "below_conduction_band_eV": 0.32}]}, "ground_state": {"method": "r²SCAN+rVV10", "program": "our DFT code", "energy_above_hull_meV_per_atom": 36, "magnetic_order": "none"}, "notes_on_the_results": {"notes": ["VASP then ran HSE06 on five of the defect's structures and on the perfect cell, with the atoms held. Those are the states that were stable in r²SCAN or might become so, and the hybrid hasn't tested any other charge. The valence-band top is the perfect cell's highest level, moved by r²SCAN's step from its k-point to the true top, and the gap of 1.5 eV is HSE06's by our DFT code. These values leave out spin–orbit coupling, which narrows the ground state's gap by 0.26 eV.", "As the Fermi level rises through the gap, the defect's charge goes from +2 to +1, then 0, then −2. (+2/+1) lies 0.22 eV above the valence-band top and 1.28 eV below the conduction-band bottom. (+1/0) lies 0.55 eV above the valence-band top and 0.95 eV below the conduction-band bottom. (0/−2) lies 1.18 eV above the valence-band top and 0.32 eV below the conduction-band bottom. It takes more than one electron at once, but there the charge −1 lies 0.03 eV higher, so near that a negative U isn't shown.", "Counting from the valence-band top, the study from r²SCAN+rVV10's energies, in the same gap, has (+2/+1) at 0.16 eV; (+1/0) at 0.58 eV; (0/−1) at 1.00 eV; (−1/−2) at 1.14 eV.", "At a charge of +2, it has 3 Te at 2.82 Å and 1 Se at 2.87 Å, where Zn had 1 Se at 2.44 Å and 3 Te at 2.59 Å. At a charge of +1, with one unpaired electron and 83% of the atoms' spin on two Te, it has 1 Se at 2.79 Å and 3 Te at 2.82 to 3.23 Å, where Zn had 1 Se at 2.44 Å and 3 Te at 2.59 Å, and lies 0.7 Å off the site. At a charge of 0, it has 1 Se at 2.76 Å and 3 Te at 2.82 to 3.49 Å, where Zn had 1 Se at 2.44 Å and 3 Te at 2.59 Å, and lies 1.0 Å off the site. At a charge of −2, it has 1 Zn at 2.55 Å, 1 Se at 2.58 Å and 1 Te at 3.06 Å, where Zn had 1 Se at 2.44 Å and 3 Te at 2.59 Å (of which 2 Te are now 3.54 to 3.63 Å away), and lies 1.7 Å off the site, and one Se atom has moved 1.4 Å away from the defect's site.", "That near the valence-band top, and at so high a charge, (+2/+1) may not lie in the gap at all, given the error of the correction for the cell's size.", "The remaining notes are on the crystal's structure and ground state.", "Another structure of this formula, one from Alexandria in space group I-42d, lies 22 meV per atom below the crystal."], "on_the_method": {"known_error": "This sort of defect wasn't checked systematically, but donors' levels deeper than 0.1 eV were 0.3 eV from measured ones on average, and anion vacancies' 0.5 eV."}}, "run_times": {"this_property": ["Our DFT code, r²SCAN single point, 2 runs (4 atoms): 5 s (144 k-points) and 7 s (450 k-points) on 4 vCPUs (AMD EPYC).", "Our DFT code, r²SCAN single point with band energies, 2 runs (4 atoms, 144 k-points): 5 s (bands at 4 k-points) and 9 s (bands at 82 k-points) on 4 vCPUs (AMD EPYC).", "Our DFT code, HSE06 single point (4 atoms, 196 k-points): 19 s on 16 vCPUs (AMD EPYC).", "Our DFT code, r²SCAN single point with band energies (4 atoms, 240 k-points, bands at 4 k-points): 5 s on 4 vCPUs (AMD EPYC).", "Our DFT code, r²SCAN DFPT Γ-point phonons, permittivity and Born charges with their ground state (4 atoms, 288 k-points, 972-point k-mesh for the density and further k-points of its own for the field's response): 25 s on 16 vCPUs (AMD EPYC).", "pydefect, finite-size charge corrections, 32 runs: 2 to 4 s each on 4 vCPUs (AMD EPYC), summing to 68 s.", "Its runs, timed or not, include those on the perfect crystal, and the semilocal search for the defect's structures."]}}